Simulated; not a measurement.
{"formula": "RhGa", "space_group": "Pm-3m", "property": "relaxed structure and ground state", "method": {"name": "rev-vdW-DF2", "program": "VASP 6.6.1", "in_general": "The crystal is relaxed with density functional theory in VASP, a plane-wave PAW code, using rev-vdW-DF2, a nonlocal van der Waals functional, with spin. DFT starts from a learned potential's guess (PET-MAD or PET-OMat) where that lies near the starting structure, and from the starting structure too where the guess goes far. A few collinear magnetic orders are tried wherever a moment survives, and the relaxation keeps the starting symmetry unless such an order lowers it. All this is at 0 K, for perfectly ordered crystals, without zero-point energy, spin–orbit coupling or a Hubbard U. VASP gives the energies, forces and stresses, and our own optimiser moves the atoms and the cell, with the stress corrected for the finite cutoff."}, "structure": {"cell": {"a": 3.021}, "sites": [["Rh", "1a", 0, 0, 0], ["Ga", "1b", 0.5, 0.5, 0.5]], "relaxed_in": "rev-vdW-DF2", "starting_structure": "a measured one from the Crystallography Open Database", "before_relaxation": {"space_group": "Pm-3m", "cell": {"a": 3.003}, "sites": [["Rh", "1a", 0, 0, 0], ["Ga", "1b", 0.5, 0.5, 0.5]]}}, "values": {"volume_Å3_per_atom": 13.79, "density_g_per_cm3": 10.39, "formation_energy_eV_per_atom": -0.639, "band_gap_eV": 0.0, "magnetic_order": "none"}, "measured": ["Measured at an unlisted temperature: a = 3.003 Å (Schulz et al., Journal of Phase Equilibria, 1991; COD 1540930). The relaxed volume is 1.8% larger."], "notes_on_the_results": {"notes": ["Relaxed RhGa: space group Pm-3m, 2 atoms in the primitive cell, 13.79 Å³ per atom, 10.39 g/cm³", "Neighbours: Rh has 8 Ga at 2.62 Å and 6 Rh at 3.02 Å. Ga has 8 Rh at 2.62 Å and 6 Ga at 3.02 Å.", "Formation energy: −0.639 eV per atom, from fcc Rh (space group Fm-3m) and α-Ga (space group Cmce).", "Magnetism: no moments. No lower state came from starting with parallel spins.", "Band gap (rev-vdW-DF2): none, so it is a metal. The density of states at the Fermi level, averaged over about 0.1 eV, is 0.33 per eV per atom."]}, "run_times": {"this_calculation": ["VASP, rev-vdW-DF2 single point, 3 runs (2 atoms, light settings): from 10 s (1,458 k-points) to 17 s (1,458 k-points, spin-polarised) on 16 vCPUs, summing to 39 s.", "The learned potential PET-OMat, finite-difference Hessian to precondition DFT's relaxation, 2 runs (2 atoms): 8 to 10 s each on 4 vCPUs (Intel Xeon).", "VASP, rev-vdW-DF2 relaxation, 2 runs (2 atoms, 3 steps): 38 s (13×13×13 k-mesh) and 51 s (4,000 k-points) on 16 vCPUs.", "VASP, rev-vdW-DF2 single point with band energies (2 atoms, 1,458 k-points, bands at 140 k-points): 26 s on 16 vCPUs (AMD EPYC).", "Together these used 42 vCPU-minutes."]}}